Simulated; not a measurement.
{"series": "Ions by the loss of NH2 from BMeₙ(NH2), in the gas", "what_changes": "the number of Me ligands, n", "about": "These values are gathered from the members' own records, and the series may have further members that aren't given here. A pair of members is compared in the methods that have both. The methods disagree on it if two put it in opposite orders, each by more than any stated margin, and it's otherwise too close to tell if one is within that margin. Signs are counted likewise. A percentage is null where the mean size is within the margin. Agreement between methods doesn't show that they're right.", "quantities": [{"quantity": "the threshold at 0 K of dissociative attachment, with the electron on what is lost, in eV", "methods_and_checks": ["A threshold is the least energy that an electron has to bring for the parts at rest, with no barrier or resonance calculated, and a negative one means that the step gives out energy. Single points in PySCF, in a triple-zeta basis with diffuse functions (quadruple zeta for CCSD(T)), on ωB97X-D3(BJ) structures, with a shared spin–orbit shift and, unless the value is vertical, zero-point energy. A member may never have been made. Each ion has the lowest form that any start reached. Other isomers weren't searched for, and may lie lower. Thresholds of attachment aren't checked against measurements."], "members": [{"member": "e⁻ + B(NH2) → B + NH2⁻", "ωB97M-V": 5.03, "PBE0-D3(BJ)": 5.0, "r²SCAN-D4": 4.89, "B2GP-PLYP-D3(BJ)": 4.86, "CCSD(T)": 4.78}, {"member": "e⁻ + BMe(NH2) → BMe + NH2⁻", "ωB97M-V": 3.82, "PBE0-D3(BJ)": 4.28, "r²SCAN-D4": 4.31, "B2GP-PLYP-D3(BJ)": 3.99, "CCSD(T)": 3.71}, {"member": "e⁻ + BMe2(NH2) → BMe2 + NH2⁻", "ωB97M-V": 5.21, "PBE0-D3(BJ)": 5.13, "r²SCAN-D4": 4.96, "B2GP-PLYP-D3(BJ)": 5.11, "CCSD(T)": 5.09}], "agreement": {"margin": 0.05, "all methods": {"on_each_member's_sign": {"agree": 3, "disagree": 0}, "on_each_pair's_order": {"agree": 3, "disagree": 0}}, "PBE0-D3(BJ) against ωB97M-V": {"on_each_member's_sign": {"agree": 3, "disagree": 0}, "on_each_pair's_order": {"agree": 3, "disagree": 0}, "mean_difference": 0.117, "mean_absolute_difference_as_percent_of_the_mean_size": 4.1, "mean_absolute_difference_in_changes_between_members_as_percent_of_their_mean_size": 38.8}, "r²SCAN-D4 against ωB97M-V": {"on_each_member's_sign": {"agree": 3, "disagree": 0}, "on_each_pair's_order": {"agree": 3, "disagree": 0}, "mean_difference": 0.0333, "mean_absolute_difference_as_percent_of_the_mean_size": 6.3, "mean_absolute_difference_in_changes_between_members_as_percent_of_their_mean_size": 53.2}, "B2GP-PLYP-D3(BJ) against ωB97M-V": {"on_each_member's_sign": {"agree": 3, "disagree": 0}, "on_each_pair's_order": {"agree": 3, "disagree": 0}, "mean_difference": -0.0333, "mean_absolute_difference_as_percent_of_the_mean_size": 3.1, "mean_absolute_difference_in_changes_between_members_as_percent_of_their_mean_size": 24.5}, "CCSD(T) against ωB97M-V": {"on_each_member's_sign": {"agree": 3, "disagree": 0}, "on_each_pair's_order": {"agree": 3, "disagree": 0}, "mean_difference": -0.16, "mean_absolute_difference_as_percent_of_the_mean_size": 3.4, "mean_absolute_difference_in_changes_between_members_as_percent_of_their_mean_size": 10.1}}}, {"quantity": "the threshold at 0 K of dissociative ionisation, in eV", "methods_and_checks": ["A threshold is the least energy that an electron has to bring for the parts at rest, with no barrier or resonance calculated, and a negative one means that the step gives out energy. Single points in PySCF, in a triple-zeta basis with diffuse functions (quadruple zeta for CCSD(T)), on ωB97X-D3(BJ) structures, with a shared spin–orbit shift and, unless the value is vertical, zero-point energy. A member may never have been made. Each ion has the lowest form that any start reached. Other isomers weren't searched for, and may lie lower. The check that follows covers only the members that are marked as within it. On 16 measured thresholds of dissociative ionisation (of halomethanes, three hydrides and three carbonyls), ωB97M-V is off by a mean of 0.25 eV (2.1%), which passes the limit of 3% that was set beforehand, as do its trends."], "members": [{"member": "e⁻ + B(NH2) → B⁺ + NH2 + 2 e⁻", "ωB97M-V": 13.95, "PBE0-D3(BJ)": 14.18, "r²SCAN-D4": 14.19, "B2GP-PLYP-D3(BJ)": 13.97, "CCSD(T)": 13.73}, {"member": "e⁻ + BMe(NH2) → BMe⁺ + NH2 + 2 e⁻", "ωB97M-V": 13.28, "PBE0-D3(BJ)": 13.35, "r²SCAN-D4": 13.2, "B2GP-PLYP-D3(BJ)": 13.25, "CCSD(T)": 13.3}, {"member": "e⁻ + BMe2(NH2) → BMe2⁺ + NH2 + 2 e⁻", "ωB97M-V": 11.74, "PBE0-D3(BJ)": 11.74, "r²SCAN-D4": 11.6, "B2GP-PLYP-D3(BJ)": 11.75, "CCSD(T)": 11.88}], "agreement": {"margin": 0.05, "all methods": {"on_each_member's_sign": {"agree": 3, "disagree": 0}, "on_each_pair's_order": {"agree": 3, "disagree": 0}}, "PBE0-D3(BJ) against ωB97M-V": {"on_each_member's_sign": {"agree": 3, "disagree": 0}, "on_each_pair's_order": {"agree": 3, "disagree": 0}, "mean_difference": 0.1, "mean_absolute_difference_as_percent_of_the_mean_size": 0.8, "mean_absolute_difference_in_changes_between_members_as_percent_of_their_mean_size": 10.4}, "r²SCAN-D4 against ωB97M-V": {"on_each_member's_sign": {"agree": 3, "disagree": 0}, "on_each_pair's_order": {"agree": 3, "disagree": 0}, "mean_difference": 0.00667, "mean_absolute_difference_as_percent_of_the_mean_size": 1.2, "mean_absolute_difference_in_changes_between_members_as_percent_of_their_mean_size": 17.2}, "B2GP-PLYP-D3(BJ) against ωB97M-V": {"on_each_member's_sign": {"agree": 3, "disagree": 0}, "on_each_pair's_order": {"agree": 3, "disagree": 0}, "mean_difference": 0.0, "mean_absolute_difference_as_percent_of_the_mean_size": 0.2, "mean_absolute_difference_in_changes_between_members_as_percent_of_their_mean_size": 2.3}, "CCSD(T) against ωB97M-V": {"on_each_member's_sign": {"agree": 3, "disagree": 0}, "on_each_pair's_order": {"agree": 3, "disagree": 0}, "mean_difference": -0.02, "mean_absolute_difference_as_percent_of_the_mean_size": 1.0, "mean_absolute_difference_in_changes_between_members_as_percent_of_their_mean_size": 16.3}}}, {"quantity": "the threshold at 0 K of dissociative attachment, with the electron on what remains, in eV", "methods_and_checks": ["A threshold is the least energy that an electron has to bring for the parts at rest, with no barrier or resonance calculated, and a negative one means that the step gives out energy. Single points in PySCF, in a triple-zeta basis with diffuse functions (quadruple zeta for CCSD(T)), on ωB97X-D3(BJ) structures, with a shared spin–orbit shift and, unless the value is vertical, zero-point energy. A member may never have been made. Each ion has the lowest form that any start reached. Other isomers weren't searched for, and may lie lower. Thresholds of attachment aren't checked against measurements."], "members": [{"member": "e⁻ + B(NH2) → B⁻ + NH2", "ωB97M-V": 5.38, "PBE0-D3(BJ)": 5.08, "r²SCAN-D4": 4.85, "B2GP-PLYP-D3(BJ)": 5.28, "CCSD(T)": 5.25}, {"member": "e⁻ + BMe2(NH2) → BMe2⁻ + NH2", "ωB97M-V": 5.82, "PBE0-D3(BJ)": 5.78, "r²SCAN-D4": 5.64, "B2GP-PLYP-D3(BJ)": 5.8, "CCSD(T)": 5.64}], "agreement": {"margin": 0.05, "all methods": {"on_each_member's_sign": {"agree": 2, "disagree": 0}, "on_each_pair's_order": {"agree": 1, "disagree": 0}}, "PBE0-D3(BJ) against ωB97M-V": {"on_each_member's_sign": {"agree": 2, "disagree": 0}, "on_each_pair's_order": {"agree": 1, "disagree": 0}, "mean_difference": -0.17, "mean_absolute_difference_as_percent_of_the_mean_size": 3.0, "mean_absolute_difference_in_changes_between_members_as_percent_of_their_mean_size": 59.1}, "r²SCAN-D4 against ωB97M-V": {"on_each_member's_sign": {"agree": 2, "disagree": 0}, "on_each_pair's_order": {"agree": 1, "disagree": 0}, "mean_difference": -0.355, "mean_absolute_difference_as_percent_of_the_mean_size": 6.3, "mean_absolute_difference_in_changes_between_members_as_percent_of_their_mean_size": 79.5}, "B2GP-PLYP-D3(BJ) against ωB97M-V": {"on_each_member's_sign": {"agree": 2, "disagree": 0}, "on_each_pair's_order": {"agree": 1, "disagree": 0}, "mean_difference": -0.06, "mean_absolute_difference_as_percent_of_the_mean_size": 1.1, "mean_absolute_difference_in_changes_between_members_as_percent_of_their_mean_size": 18.2}, "CCSD(T) against ωB97M-V": {"on_each_member's_sign": {"agree": 2, "disagree": 0}, "on_each_pair's_order": {"agree": 1, "disagree": 0}, "mean_difference": -0.155, "mean_absolute_difference_as_percent_of_the_mean_size": 2.8, "mean_absolute_difference_in_changes_between_members_as_percent_of_their_mean_size": 11.4}}}]}